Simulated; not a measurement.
{"formula": "Co4PtIn5", "space_group": "P4/mmm", "property": "plasma frequency and Fermi velocity", "method": {"name": "r²SCAN", "program": "The DFT code and BoltzTraP2 26.3.1", "known_error": "In our tests on 28 metals, its plasma frequencies missed the measured ones by 13% in the median and were mostly too high, most of all in the magnets Fe and FeSn, at 1.7 and 2.6 times the measured."}, "notes": ["BoltzTraP2 interpolated the bands from 5572 irreducible k-points. The sums over the Fermi surface are at 300 K, without spin–orbit coupling, averaged over magnetic domains. The plasma frequency is Drude's, unscreened. All electrons are taken to have one mean free path λ, which isn't calculated. Correlations that make electrons heavier are left out.", "These are the figures of the magnetic order that is given, and can change much with that order.", "The remaining notes are on the crystal's structure and ground state.", "r²SCAN puts the magnetic metals Cr, Fe and Co too low in energy beside many of their compounds, so one that has been made can seem unstable, most of all where that element is among its competing phases.", "r²SCAN can give a metal moments that are too large, or that the real one lacks, and can choose the wrong order."], "caution": "The crystal's structure or ground state is in some doubt; see the notes after the results.", "structure": {"cell": {"a": 3.157, "c": 15.84}, "sites": [["Co", "2g", 0, 0, 0.2056], ["Co", "2g", 0, 0, 0.4029], ["Pt", "1a", 0, 0, 0], ["In", "1d", 0.5, 0.5, 0.5], ["In", "2h", 0.5, 0.5, 0.1095], ["In", "2h", 0.5, 0.5, 0.3045]], "relaxed_in": "r²SCAN", "starting_structure": "a guess, made by putting other elements into a known structure and scaling its cell"}, "values": {"plasma_frequency_eV": 3.05, "rms_fermi_velocity_1e5_m_per_s": 3.59, "resistivity_times_mean_free_path_1e-16_ohm_m2": 21.2, "lowest_plasma_frequency_eV": 2.44, "highest_plasma_frequency_eV": 3.31, "resistivity_times_mean_free_path_along_best_axis_1e-16_ohm_m2": 17.9, "resistivity_times_mean_free_path_along_worst_axis_1e-16_ohm_m2": 33.8}, "ground_state": {"method": "r²SCAN", "program": "dft", "energy_above_hull_meV_per_atom": 237, "magnetic_order": "antiferromagnetic"}, "notes_on_the_results": {"notes": ["The plasma frequency is 3.31 eV in the ab plane and 2.44 along c, with a root mean square of 3.05. On their own k-mesh, these sums have 0.44 states per eV and atom at the Fermi level.", "The resistivity times λ is 17.9 × 10⁻¹⁶ Ω m² in the ab plane and 33.8 along c, with a harmonic mean of 21.2.", "The remaining notes are on the crystal's structure and ground state.", "In its magnetic order, a distortion strains the crystal by up to 1.8%, which is averaged out in the structure that is given."]}, "run_times": {"this_property": ["r²SCAN single point with band energies, 32 runs (20 atoms, 288 k-points, spin-polarised): from 22 s (bands at 57 k-points) to 6.3 min (bands at 320 k-points) on 16 vCPUs, summing to 81 min.", "BoltzTraP2, band interpolation and Boltzmann transport, 5 runs (20 atoms): from 4 s (22 bands, 57 irreducible k-points) to 27 s (22 bands, 2,126 irreducible k-points) on 4 vCPUs (Intel Xeon), summing to 49 s.", "BoltzTraP2, band interpolation and Boltzmann transport (20 atoms, 22 bands, 5,572 irreducible k-points): 2.0 min on 32 vCPUs (AMD EPYC).", "Together these used 23 vCPU-hours."]}}